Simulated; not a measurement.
{"formula": "Sr2InRuO6", "space_group": "C2/m", "property": "electric field gradients and quadrupole couplings", "method": {"name": "r²SCAN", "program": "dft", "known_error": "In our tests on 74 crystals, none a known magnet or with a U, 83 quadrupole couplings lay typically 10% from the measured ones, but small ones can be far off, and in four salts with nearly degenerate d orbitals Fe's Mössbauer splittings were mostly 1.6 to 3 times too large."}, "notes": ["The gradients are for atoms at rest. Vzz is the tensor's principal value of largest size. A coupling is the size of eQVzz/h, for the isotope's tabulated quadrupole moment Q (Stone, IAEA, INDC(NDS)-0833, 2021). A site's number counts its element's sites in the structure's order.", "Spin–orbit coupling is left out, which can move the gradients at and beside In. In our tests it moved some heavy elements' by next to nothing, and Bi's in Bi₂Se₃ by over half.", "The gradients are those of the magnetic state, whose order, uneven filling of the orbitals or slight distortion can give a site a gradient or an asymmetry that the structure's symmetry forbids. Where it makes a site's atoms differ, the largest is given. An NQR line leaves out the hyperfine field of that order, which would split it.", "The remaining notes are on the crystal's structure and ground state.", "r²SCAN can choose the wrong magnetic order, or give one to a crystal that really has none."], "caution": "The crystal's structure or ground state is in some doubt; see the notes after the results.", "structure": {"cell": {"a": 9.804, "b": 5.669, "c": 5.749, "beta": 125.32}, "sites": [["Sr", "4i", 0.2485, 0, 0.7411], ["In", "2a", 0, 0, 0], ["Ru", "2d", 0, 0.5, 0.5], ["O", "4i", 0.2624, 0, 0.1879], ["O", "8j", 0.0411, 0.2593, 0.3043]], "relaxed_in": "r²SCAN", "starting_structure": "a calculated one, made by putting other elements into a structure from the Materials Project or the Crystallography Open Database and relaxing it with the learned potential PET-OMat"}, "values": {"sites": {"Sr": {"Vzz_1e21_V_per_m2": -4.12, "asymmetry": 0.54, "isotope": "87Sr", "quadrupole_coupling_size_MHz": 30.4, "highest_NQR_line_MHz": 4.94}, "In": {"Vzz_1e21_V_per_m2": 1.15, "asymmetry": 0.63, "Vzz_axis": "along b", "isotope": "115In", "quadrupole_coupling_size_MHz": 21.6, "highest_NQR_line_MHz": 3.47}, "Ru": {"Vzz_1e21_V_per_m2": 0.49, "asymmetry": 0.74, "isotope": "101Ru", "quadrupole_coupling_size_MHz": 5.41, "highest_NQR_line_MHz": 1.5}, "O1": {"Vzz_1e21_V_per_m2": 8.81, "asymmetry": 0.09, "isotope": "17O", "quadrupole_coupling_size_MHz": 5.46, "highest_NQR_line_MHz": 1.63}, "O2": {"Vzz_1e21_V_per_m2": 8.85, "asymmetry": 0.02, "isotope": "17O", "quadrupole_coupling_size_MHz": 5.48, "highest_NQR_line_MHz": 1.64}}}, "ground_state": {"method": "r²SCAN", "program": "dft", "energy_above_hull_meV_per_atom": 0, "magnetic_order": "antiferromagnetic"}, "notes_on_the_results": {"notes": ["By Löwdin's projections, In's p orbital along the axis of Vzz holds 0.42 electrons, and the two across it 0.42 each on average. These counts move charge from anions to cations, so they compare only between sites with like neighbours, and to about 0.03 electron. In our tests an imbalance of under 0.2 electron followed the gradient poorly.", "The remaining notes are on the crystal's structure and ground state.", "Without a U, the gap in r²SCAN of a compound with moments on an open d shell can be several times too narrow.", "The ground state leaves out spin–orbit coupling, which is strong on Ru, and can change or remove the moments, and with them the order and any gap."]}, "run_times": {"this_property": ["r²SCAN single point with electric field gradients (20 atoms, 192 k-points, spin-polarised): 48 s on 16 vCPUs (AMD EPYC).", "r²SCAN single point (20 atoms, 192 k-points, spin-polarised): 58 s on 16 vCPUs (AMD EPYC).", "Together these used 28 vCPU-minutes."]}}